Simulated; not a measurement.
{"material": "amorphous Sb₁₅Te₈₅", "nominal_atomic_percent": {"Sb": 15.0, "Te": 85.0}, "how_its_cells_were_made": "A learned potential (a NEP) cooled 6 melts of about 100 atoms (starting temperature 1200 K) at 0.7 to 6.3 K/ps, under 0.3 GPa, and another, PET-MAD, annealed them. VASP, in r²SCAN+rVV10 without spin, then relaxed each glass's atoms and volume at 0 K. The melts were cooled under a load, which was chosen to bring six trial glasses near their measured densities. So fast a quench leaves more disorder than a real glass has, and the composition may really crystallise or unmix.", "cell": "Number 4 of 6. One cell's values scatter about the glass's.", "atoms_in_the_cell": {"Sb": 14, "Te": 83}, "structure": {"method": "A learned potential's quench, last relaxed in r²SCAN+rVV10 by our DFT code.", "cubic_cell_side_angstrom": 15.147, "positions_angstrom": {"Sb": [[12.55, 4.71, 1.32], [7.33, 2.89, 4.41], [0.52, 5.6, 7.7], [13.2, 1.06, 11.97], [5.57, 9.87, 2.53], [3.87, 0.67, 3.6], [0.11, 14.08, 15.04], [9.29, 14.96, 11.63], [12.64, 13.2, 4.07], [14.2, 7.85, 14.54], [8.37, 10.34, 15.08], [3.86, 4.44, 5.52], [10.6, 3.71, 10.33], [6.21, 3.92, 10.45]], "Te": [[6.64, 10.79, 12.25], [13.87, 4.15, 6.05], [11.79, 13.74, 11.49], [15.07, 3.72, 13.73], [6.51, 3.51, 13.21], [15.15, 11.13, 12.09], [5.51, 2.28, 1.79], [12.69, 5.54, 13.68], [8.66, 2.12, 8.85], [2.08, 6.66, 5.12], [0.5, 10.83, 7.1], [9.86, 12.27, 5.92], [2.49, 1.5, 11.27], [2.35, 3.4, 7.82], [11.28, 1.87, 5.22], [5.82, 14.49, 13.77], [5.09, 1.23, 10.41], [4.21, 12.32, 11.9], [1.04, 11.4, 14.8], [12.42, 8.2, 1.67], [8.05, 4.16, 7.04], [4.7, 6.53, 14.3], [12.36, 6.56, 6.02], [13.14, 14.8, 6.41], [10.7, 6.06, 8.22], [3.35, 11.68, 4.82], [5.46, 6.28, 7.39], [5.28, 1.5, 5.93], [3.34, 8.96, 14.66], [1.82, 2.86, 3.71], [5.51, 12.69, 7.07], [8.96, 0.27, 5.25], [3.29, 4.1, 1.63], [10.95, 9.74, 6.56], [12.26, 9.72, 12.99], [11.75, 0.53, 2.35], [1.4, 11.26, 2.76], [2.71, 2.47, 14.0], [13.67, 10.56, 5.18], [3.02, 8.51, 2.25], [10.23, 8.26, 14.3], [5.5, 8.31, 11.15], [13.88, 2.2, 0.68], [2.65, 0.09, 0.38], [14.04, 11.7, 9.23], [12.87, 2.27, 9.41], [11.95, 11.51, 1.14], [5.45, 10.22, 8.67], [2.62, 5.52, 12.68], [8.44, 5.61, 13.49], [9.95, 10.22, 10.39], [14.64, 4.96, 10.35], [3.19, 13.75, 8.17], [11.59, 7.64, 10.57], [10.86, 2.31, 12.94], [8.62, 14.15, 14.3], [0.5, 7.51, 11.07], [6.21, 13.69, 3.05], [8.39, 7.04, 4.56], [6.34, 5.51, 3.49], [8.36, 12.66, 10.0], [0.03, 14.37, 9.39], [13.79, 8.59, 9.16], [14.59, 7.64, 3.37], [7.03, 8.05, 0.95], [3.06, 10.32, 10.19], [0.09, 13.86, 2.82], [0.39, 5.86, 1.38], [3.59, 8.35, 6.91], [7.96, 6.73, 11.0], [9.61, 10.96, 2.5], [3.93, 5.75, 10.1], [6.97, 9.46, 4.93], [11.68, 14.09, 15.12], [10.5, 13.59, 8.27], [1.31, 13.68, 11.84], [8.75, 15.01, 2.37], [8.6, 9.21, 8.19], [5.51, 12.52, 0.6], [9.81, 3.79, 1.11], [10.24, 4.32, 3.8], [0.46, 1.54, 6.63], [2.0, 14.14, 5.66]]}}, "density": {"method": "The volume that VASP's r²SCAN+rVV10 gave after the learned potential's quench.", "known_error": "It was about 4% under the measured density in 32 chalcogenide glasses and films.", "g_per_cm3": 5.87}, "thermal_conductivity": {"method": "Calculated by the harmonic theory of Allen and Feldman, in r²SCAN+rVV10 without spin, by our plane-wave PAW DFT code. That relaxed the cell's atoms again at its volume, to 0.003 eV/Å, and found its force constants by perturbation theory, at 300 eV and Γ. They were interpolated to 4×4×4 wavevectors. The long-ranged forces of the Born charges are left out in this cell, and the levels there are smeared by 0.05 eV. A mode's diffusivity sums its couplings to the others by the heat flux, and we gave that sum's delta function a Gaussian's standard deviation of 0.26 meV, which is four spacings of the lower half of the modes. The modes have Bose–Einstein statistics, and the structure is frozen at every temperature. Anharmonicity, the long free paths of sound waves, any electrons' heat and a film's interfaces are left out.", "known_error": "It usually reads low, and it failed its check on changes. For about 35 chalcogenide glasses and films at room temperature, it gave a median of about 0.75 of the measured value, and 0.6 to 1.15 for eight in ten. Most bulk selenides read about 0.7, as did Ge₂Sb₂Te₅, the best-measured film, while one laboratory's films and two Te-rich glasses mostly read high. It followed the changes among bulk Ge–Ga–Se glasses, but among like tellurides it did worse than assuming none. Other temperatures are unchecked, and many such glasses soften or crystallise below 600 K.", "at_300_k_w_per_m_k": 0.154, "along_x_y_and_z_at_300_k_w_per_m_k": [0.152, 0.164, 0.146], "by_temperature_w_per_m_k": {"100 K": 0.145, "150 K": 0.15, "200 K": 0.152, "250 K": 0.154, "300 K": 0.154, "400 K": 0.155, "500 K": 0.155, "600 K": 0.155}, "notes_on_the_results": {"cautions": ["Its response to a field was very uneven, or off by over 10% by the program's estimate, so it was run again without the field."]}}, "notes_on_the_results": {"remarks": ["3 of the 6 melts showed Bragg peaks at first, and ended amorphous only when cooled again, faster."]}, "run_times": ["r²SCAN+rVV10 relaxation, perturbation theory with a field and Allen–Feldman sums in our DFT code (97 atoms): 3,168 s on 16 vCPUs (AMD EPYC).", "r²SCAN+rVV10 relaxation, perturbation theory and Allen–Feldman sums in our DFT code (97 atoms): 3,310 s on 16 vCPUs (AMD EPYC)."]}